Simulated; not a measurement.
{"formula": "Ti4Pd3Al2", "space_group": "C2/m", "property": "relaxed structure and formation energy", "method": {"name": "r²SCAN", "program": "dft", "known_error": "On alloys and other crystals with few anions or none in our tests, it missed measured formation enthalpies by 0.05 eV per atom and volumes by 1.5% on average. Its competing phases and elements may have used any of our builds. Put on one zero, their energies agreed within 0.13 meV per atom in nine of ten, but about one magnetic run in fifty ended in another state."}, "notes": ["The hull is built from a list of measured and predicted phases of these elements, in the same method. Most of those were relaxed by a learned potential and then loosely by DFT, which in a few left the potential's cell as it was.", "In our tests the cohesive energies of 22 transition metals missed by 0.4 eV per atom on average, and a compound carries its elements' errors in proportion.", "The states at the Fermi level are averaged over about 0.1 eV.", "A label such as Ti1 counts that element's sites, in the structure's order.", "The formation energy is relative to ω-Ti (lower in r²SCAN than its usual form), fcc Pd (ferromagnetic in r²SCAN, unlike the real metal; the moments lower that metal by about 10 meV per Pd atom) and fcc Al.", "Our list of phases has no other structure of this formula, so none was compared.", "r²SCAN can give a metal moments that are too large, or that the real one lacks, and can choose the wrong order."], "structure": {"cell": {"a": 9.33, "b": 4.152, "c": 8.181, "beta": 118.49}, "sites": [["Ti", "4i", 0.013, 0, 0.3376], ["Ti", "4i", 0.3285, 0, 0.1168], ["Pd", "2a", 0, 0, 0], ["Pd", "4i", 0.3351, 0, 0.451], ["Al", "4i", 0.3283, 0, 0.7738]], "relaxed_in": "r²SCAN", "before_relaxation": {"source": "a calculated one from the Alexandria database", "space_group": "C2/m", "cell": {"a": 9.55, "b": 4.216, "c": 8.2, "beta": 122.06}, "sites": [["Ti", "4i", 0.0088, 0, 0.3344], ["Ti", "4i", 0.325, 0, 0.1125], ["Pd", "2a", 0, 0, 0], ["Pd", "4i", 0.336, 0, 0.452], ["Al", "4i", 0.3297, 0, 0.7749]]}}, "values": {"formation_energy_eV_per_atom": -0.598, "energy_above_hull_meV_per_atom": 14, "cohesive_energy_eV_per_atom": 4.84, "band_gap_eV": 0.0, "states_at_fermi_level_per_eV_per_atom": 0.6, "unenhanced_sommerfeld_coefficient_mJ_per_K2_per_mol_of_atoms": 1.41, "density_g_per_cm3": 6.73, "volume_Å3_per_atom": 15.47, "magnetic_order": "antiferromagnetic", "kind_of_order_is_decided_in_this_method": true, "net_moment_μB_per_formula_unit": 0.0, "dimensions_of_bonding": 3, "is_polar": false, "nearest_neighbours_Å": {"Ti–Pd": 2.64, "Pd–Al": 2.67}, "neighbours": {"Ti1": "6 Pd (4 at 2.64 to 2.71 and 2 at 3.06 Å), 3 Ti (2 at 2.75 and 1 at 2.78 Å) and 3 Al (1 at 2.86 and 2 at 2.94 Å)", "Ti2": "4 Pd (1 at 2.71, 1 at 2.74 and 2 at 3.04 Å), 4 Ti (2 at 2.73 and 2 at 2.75 Å) and 4 Al (1 at 2.81, 1 at 2.88 and 2 at 2.92 Å)", "Pd1": "8 Ti (2 at 2.71, 2 at 2.74 and 4 at 3.04 Å) and 4 Al at 2.73 Å [cuboctahedron]", "Pd2": "6 Ti (4 at 2.64 to 2.71 and 2 at 3.06 Å), 3 Al (1 at 2.67 and 2 at 2.71 Å) and 3 Pd (1 at 2.79 and 2 at 2.95 Å)", "Al": "5 Pd (1 at 2.67, 2 at 2.71 and 2 at 2.73 Å) and 7 Ti at 2.81 to 2.94 Å"}, "shortest_distances_of_other_pairs_Å": {"Al–Al": 3.56}, "lowest_mixture_of_other_formulas": [{"formula": "TiPdAl", "space_group": "P6_3/mmc", "share_of_atoms": 0.667, "formation_energy_eV_per_atom": -0.691, "structure_is_by_analogy": true}, {"formula": "Ti2Pd", "space_group": "I4/mmm", "share_of_atoms": 0.333, "formation_energy_eV_per_atom": -0.453, "structure_is_from": "the Materials Project"}], "energy_above_that_mixture_meV_per_atom": 14}, "notes_on_the_results": {"notes": ["DFT reaches this structure both by itself and after a learned potential has taken the relaxation's first steps. No distortion of lower symmetry was looked for, except any that an order of spins or orbitals brings, so the crystal may be unstable against one."]}, "run_times": {"relaxation_and_ground_state": ["The learned potential PET-MAD, first guess at the structure, which DFT may not use (9 atoms): 18 s on 4 vCPUs (AMD EPYC).", "r²SCAN single point, 3 runs (9 atoms): from 9 s (240 k-points, light settings) to 10 s (72 k-points, spin-polarised) on 4 vCPUs (AMD EPYC), summing to 29 s.", "r²SCAN single point, 32 runs (spin-polarised): from 8 s (9 atoms, 240 k-points, light settings) to 55 s (18 atoms, 120 k-points, light settings) on 16 vCPUs, summing to 11 min.", "r²SCAN relaxation, 5 runs (spin-polarised): from 12 s (9 atoms, 120 k-points, 6 steps) to 41 s (9 atoms, 288 k-points, 7 steps) on 16 vCPUs (AMD EPYC), summing to 2.6 min.", "r²SCAN single point (9 atoms, 240 k-points, spin-polarised, light settings): 20 s on 16 vCPUs (AMD EPYC).", "r²SCAN single point with band energies (18 atoms, 384 k-points, bands at 239 k-points, spin-polarised): 76 s on 16 vCPUs (AMD EPYC).", "Together these used 4.2 vCPU-hours."]}}